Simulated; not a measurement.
{"formula": "Sr3SbO6", "space_group": "R-3", "property": "electric field gradients and quadrupole couplings", "method": {"name": "r²SCAN", "program": "dft", "known_error": "In our tests on 74 crystals, none a known magnet or with a U, 83 quadrupole couplings lay typically 10% from the measured ones, but small ones can be far off, and in four salts with nearly degenerate d orbitals Fe's Mössbauer splittings were mostly 1.6 to 3 times too large."}, "notes": ["The gradients are for atoms at rest. Vzz is the tensor's principal value of largest size. A coupling is the size of eQVzz/h, for the isotope's tabulated quadrupole moment Q (Stone, IAEA, INDC(NDS)-0833, 2021). A site's number counts its element's sites in the structure's order.", "Spin–orbit coupling is left out, which can move the gradients at and beside Sb. In our tests it moved some heavy elements' by next to nothing, and Bi's in Bi₂Se₃ by over half.", "The gradients are those of the magnetic state, whose order, uneven filling of the orbitals or slight distortion can give a site a gradient or an asymmetry that the structure's symmetry forbids. Where it makes a site's atoms differ, the largest is given. An NQR line leaves out the hyperfine field of that order, which would split it.", "The remaining notes are on the crystal's structure and ground state.", "r²SCAN can give a metal moments that are too large, or that the real one lacks, and can choose the wrong order."], "caution": "Some of these results are doubtful; see the notes after them.", "structure": {"cell": {"a": 9.959, "c": 11.595}, "sites": [["Sr", "18f", 0.0371, 0.2683, 0.2079], ["Sb", "3a", 0, 0, 0], ["Sb", "3b", 0, 0, 0.5], ["O", "18f", 0.0251, 0.1725, 0.8978], ["O", "18f", 0.0275, 0.1815, 0.4072]], "relaxed_in": "r²SCAN", "starting_structure": "a calculated one from the Open Quantum Materials Database"}, "values": {"sites": {"Sr": {"Vzz_1e21_V_per_m2": 3.47, "asymmetry": 0.75, "isotope": "87Sr", "quadrupole_coupling_size_MHz": 25.6, "highest_NQR_line_MHz": 4.06}, "Sb1": {"Vzz_1e21_V_per_m2": -1.5, "asymmetry": 0.0, "Vzz_axis": "along c", "isotope": "121Sb", "quadrupole_coupling_size_MHz": 19.7, "highest_NQR_line_MHz": 5.92}, "Sb2": {"Vzz_1e21_V_per_m2": 4.21, "asymmetry": 0.0, "Vzz_axis": "along c", "isotope": "121Sb", "quadrupole_coupling_size_MHz": 55.3, "highest_NQR_line_MHz": 16.6}, "O1": {"Vzz_1e21_V_per_m2": 5.64, "asymmetry": 0.52, "isotope": "17O", "quadrupole_coupling_size_MHz": 3.49, "highest_NQR_line_MHz": 0.999}, "O2": {"Vzz_1e21_V_per_m2": 5.29, "asymmetry": 0.16, "isotope": "17O", "quadrupole_coupling_size_MHz": 3.27, "highest_NQR_line_MHz": 0.978}}}, "ground_state": {"method": "r²SCAN", "program": "dft", "energy_above_hull_meV_per_atom": 84, "magnetic_order": "ferromagnetic"}, "notes_on_the_results": {"notes": ["By Löwdin's projections, Sb1's p orbital along the axis of Vzz holds 0.59 electrons, and the two across it 0.59 each on average; Sb2's p orbital along the axis of Vzz holds 0.58 electrons, and the two across it 0.59 each on average. These counts move charge from anions to cations, so they compare only between sites with like neighbours, and to about 0.03 electron. In our tests an imbalance of under 0.2 electron followed the gradient poorly.", "At Sr, O1 and O2, a coarser mesh of k-points may change the gradient by up to a quarter, or by 0.04 × 10²¹ V/m² where it is small.", "The remaining notes are on the crystal's structure and ground state.", "The crystal's carriers and moments are those of holes in its anions' p bands. A functional without exact exchange spreads such holes too far, and so can a hybrid on the same symmetric structure. A real crystal would probably trap them, on single anions or in bonds between two, and not be a magnetic metal."]}, "run_times": {"this_property": ["r²SCAN single point with electric field gradients, 2 runs (20 atoms, spin-polarised): 28 s (250 k-points) and 84 s (648 k-points) on 16 vCPUs (AMD EPYC).", "r²SCAN single point (20 atoms, 432 k-points, spin-polarised): 71 s on 16 vCPUs (AMD EPYC).", "Together these used 49 vCPU-minutes."]}}